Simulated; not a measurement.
{"formula": "MgCO3", "space_group": "R-3c", "property": "Seebeck coefficient against doping and temperature", "of": {"carriers": "holes"}, "method": {"name": "Boltzmann equation at a constant relaxation time, on HSE06's bands with spin–orbit coupling, as our own script fitted them to its levels and r²SCAN's", "program": "The DFT code and BoltzTraP2 26.3.1"}, "notes": ["BoltzTraP2 interpolated the bands from 232 k-points that symmetry leaves distinct, and misses further points near the edges by about 1 meV.", "Each mass is that of one parabolic band with as many holes and the same conductivity or Seebeck coefficient.", "While one sign of carrier conducts, the coefficient depends on how the relaxation time changes with energy, and not on its length. The second set of values has scattering in proportion to the density of states, which in doped crystals missed measurements by more, nearly always falling short, and sometimes had the wrong sign.", "Doping only moves the Fermi level in the static crystal's bands, which is crude at 10²¹ per cm³. Phonon drag and polarons are left out, and whether the crystal can be so doped or so heated isn't calculated.", "The remaining notes are on the crystal's structure and ground state.", "The gap in r²SCAN is typically 20 to 30% too narrow, by our tests."], "caution": "Some of these results are doubtful; see the notes after them.", "values": {"net_doping_per_cm3": [1e+18, 1e+19, 1e+20, 1e+21], "seebeck_coefficient_microvolt_per_K": {"300 K": [824, 626, 428, 232], "600 K": [882, 684, 485, 287], "900 K": [905, 707, 508, 309]}, "seebeck_coefficient_with_scattering_by_density_of_states_microvolt_per_K": {"300 K": [795, 597, 399, 209], "600 K": [881, 682, 484, 288], "900 K": [917, 719, 521, 323]}, "seebeck_coefficient_by_axis_microvolt_per_K": {"a": {"300 K": [825, 626, 428, 232], "600 K": [882, 684, 485, 287], "900 K": [905, 706, 508, 309]}, "c": {"300 K": [803, 604, 407, 220], "600 K": [878, 680, 482, 285], "900 K": [927, 730, 532, 335]}}, "conductivity_over_relaxation_time_1e18_per_ohm_m_s": {"300 K": [0.0086, 0.086, 0.86, 8.5], "600 K": [0.0078, 0.078, 0.78, 7.7], "900 K": [0.0071, 0.071, 0.71, 7.1]}, "conductivity_over_relaxation_time_by_axis_1e18_per_ohm_m_s": {"a": {"300 K": [0.013, 0.13, 1.3, 12], "600 K": [0.012, 0.12, 1.1, 11], "900 K": [0.011, 0.11, 1.1, 10]}, "c": {"300 K": [0.00053, 0.0053, 0.052, 0.48], "600 K": [0.00044, 0.0044, 0.044, 0.43], "900 K": [0.00041, 0.0041, 0.041, 0.41]}}, "fermi_level_below_the_valence_band_top_eV": {"300 K": [-0.19, -0.13, -0.07, 0.0], "600 K": [-0.42, -0.3, -0.18, -0.06], "900 K": [-0.67, -0.49, -0.31, -0.13]}, "conductivity_mass_in_electron_masses": {"300 K": [3.3, 3.3, 3.3, 3.3], "600 K": [3.6, 3.6, 3.6, 3.6], "900 K": [3.9, 3.9, 3.9, 4.0]}, "seebeck_mass_in_electron_masses": {"300 K": [13, 13, 13, 13], "600 K": [10, 10, 10, 9.9], "900 K": [8.1, 8.1, 8.1, 7.9]}, "highest_power_factor_over_relaxation_time_1e10_W_per_m_K2_s": {"300 K": 45, "600 K": 64, "900 K": 68}, "doping_at_that_power_factor_per_cm3": {"300 K": 1e+21, "600 K": 1e+21, "900 K": 1e+21}, "seebeck_coefficient_at_that_power_factor_microvolt_per_K": {"300 K": 232, "600 K": 287, "900 K": 309}, "gap_of_these_bands_eV": 7.16}, "structure": {"cell": {"a": 4.636, "c": 14.949}, "sites": [["Mg", "6b", 0, 0, 0], ["C", "6a", 0, 0, 0.25], ["O", "18e", 0.277, 0, 0.25]], "relaxed_in": "r²SCAN", "starting_structure": "a measured one from the Crystallography Open Database"}, "ground_state": {"method": "r²SCAN", "program": "dft", "energy_above_hull_meV_per_atom": 0, "magnetic_order": "none"}, "notes_on_the_results": {"notes": ["The bands are r²SCAN's, corrected by a fit to HSE06's own levels at 59 k-points. Near the edges the fit misses a point that is left out of it by about 2 meV, on average.", "The bands have a gap of 7.16 eV, against a gap of 5.82 eV in r²SCAN with spin–orbit coupling.", "Within 0.3 eV of their top, the valence bands have maxima at a point near k = (0.31, 0.31, 0) (2 valleys) and at a point near k = (0.33, 0.33, 0.5) (2 valleys, 0.01 eV lower). Here k is in the reciprocal axes of the conventional cell. Valleys with a barrier of under 15 meV between them count as one.", "The values without an axis are for grains of all orientations side by side. It can conduct under 5% as well along c as it does at best, so the coefficient there is of little use.", "The highest power factor is sought among the dopings of 10¹⁷ to 10²¹ per cm³ that give the coefficient the carriers' own sign, and leave the Fermi level within 0.5 eV of the gap. At 300, 600 and 900 K it is still rising at one of those limits.", "The remaining notes are on the crystal's structure and ground state.", "Learned potentials relaxed some other structures of this formula and put them higher, and DFT didn't calculate them, so one may still be lower."], "on_the_method": {"known_error": "In our only tests with gaps over 1 eV in r²SCAN, on three oxides and TiCoSb, whose gaps reach 2.2 eV, it fell short of all 14 measured coefficients, typically by a third."}}, "run_times": {"this_property": ["r²SCAN+SOC single point with band energies, 2 runs (10 atoms, 100 k-points): 8 s (bands at 55 k-points) and 17 s (bands at 200 k-points) on 16 vCPUs (AMD EPYC).", "r²SCAN+SOC single point with band energies, 3 runs (10 atoms, 100 k-points): from 9 s (bands at 7 k-points) to 12 s (bands at 13 k-points) on 4 vCPUs (AMD EPYC), summing to 33 s.", "Gaussian-process model of a hybrid's correction to the bands, 3 runs: 1 to 2 s each on 4 vCPUs (AMD EPYC), summing to 4 s.", "HSE06+SOC single point with band energies, 2 runs (10 atoms, 4×4×4 k-mesh, light settings): 45 s (bands at 26 k-points) and 55 s (bands at 20 k-points) on 16 vCPUs (AMD EPYC).", "BoltzTraP2, band interpolation and Boltzmann transport (10 atoms, 7 bands, 232 irreducible k-points): 6 s on 4 vCPUs (AMD EPYC).", "BoltzTraP2, band interpolation and search for valleys (10 atoms, 7 bands, 232 irreducible k-points): 3 s on 4 vCPUs (AMD EPYC).", "Together these used 36 vCPU-minutes."]}}